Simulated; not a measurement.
{"formula": "Hf2Ni3Al", "space_group": "P6_3/mmc", "property": "electric field gradients and quadrupole couplings", "method": {"name": "r²SCAN", "program": "our DFT code", "known_error": "In our tests on 74 crystals, 83 quadrupole couplings of various elements lay typically 10% from the measured ones, and within 25% four times in five, though small ones can be far off."}, "notes": ["The gradients are for atoms at rest. Vzz is the tensor's principal value of largest size. A coupling is the size of eQVzz/h, for the isotope's tabulated quadrupole moment Q (Stone, IAEA, INDC(NDS)-0833, 2021).", "Spin–orbit coupling is left out, which can move the gradients at and beside Hf. In our tests it moved some heavy elements' by next to nothing, and Bi's in Bi₂Se₃ by over half.", "The gradient at Ni is less sure than the known error says. In our repeats of gradients over 0.3 × 10²¹ V/m² that passed our other checks, our DFT code's and VASP's sizes differed by over a quarter at 17 of 48 sites of Ni and 12 of 44 of Ir, against 4% of all others."], "caution": "Some of these results are doubtful; see the notes after them.", "values": {"sites": {"Hf": {"Vzz_1e21_V_per_m2": 2.84, "asymmetry": 0.0, "isotope": "177Hf", "quadrupole_coupling_size_MHz": 232, "highest_NQR_line_MHz": 49.6}, "Ni": {"Vzz_1e21_V_per_m2": 0.18, "asymmetry": 0.37, "isotope": "61Ni", "quadrupole_coupling_size_MHz": 0.719, "highest_NQR_line_MHz": 0.368}, "Al": {"Vzz_1e21_V_per_m2": -0.41, "asymmetry": 0.0, "Vzz_axis": "along c", "isotope": "27Al", "quadrupole_coupling_size_MHz": 1.44, "highest_NQR_line_MHz": 0.432}}}, "structure": {"cell": {"a": 5.005, "c": 7.843}, "sites": [["Hf", "4f", "1/3", "2/3", 0.0582], ["Ni", "6h", 0.8297, 0.6594, 0.25], ["Al", "2a", 0, 0, 0]], "relaxed_in": "r²SCAN", "starting_structure": "a calculated one from the Alexandria database"}, "ground_state": {"method": "r²SCAN", "program": "our DFT code", "energy_above_hull_meV_per_atom": 59, "magnetic_order": "none"}, "notes_on_the_results": {"notes": ["By Löwdin's projections, Al's p orbital along the axis of Vzz holds 0.93 electrons, and the two across it 0.94 each on average. These counts move charge from anions to cations, so they compare only between sites with like neighbours, and to about 0.03 electron. In our tests an imbalance of under 0.2 electron followed the gradient poorly.", "At Hf and Ni, a coarser mesh of k-points may change the gradient by up to a quarter, or by 0.04 × 10²¹ V/m² where it is small."]}, "run_times": {"this_property": ["Our DFT code, r²SCAN single point with electric field gradients (12 atoms, 1,352 k-points): 21 s on 16 vCPUs (Intel Xeon).", "Our DFT code, r²SCAN single point with electric field gradients (12 atoms, 700 k-points): 40 s on 4 vCPUs (Intel Xeon).", "Our DFT code, r²SCAN single point (12 atoms, 700 k-points): 42 s on 4 vCPUs (Intel Xeon).", "Together these used 11 vCPU-minutes."]}}